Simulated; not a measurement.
{"formula": "Sc3CSb", "space_group": "Cmmm", "property": "optical response and colour of a metal", "method": {"name": "r²SCAN", "program": "dft", "known_error": "In our tests on 21 metals, its reflectance near 633 nm missed the measured one by 4 percentage points in the median, but by 19 to 28 in copper, TiN and AuAl₂, and in an earlier test by 38 in VN."}, "notes": ["The spectrum is that of independent particles, without local fields or spin–orbit coupling. The free electrons' damping isn't calculated, but taken as 0.1 eV. The transitions between bands are smeared by 0.1 eV, and their lifetimes, which would smooth peaks and dips, are left out.", "A reflectance is a flat surface's at normal incidence, and the colour is that of its mirror reflection in daylight. They and ε are means over polarisations. The film is free-standing and has that mean ε, and the sunlight is AM1.5G. The sphere is far smaller than the wavelength, and a value for a range is a mean over photon energy. The dip is the lowest clear local minimum from 390 to 750 nm, and its place is only rough.", "The lowest plasmon is taken as the first energy at which ε₁ rises through zero with an ε₂ under 2, or under 5 if that zero is sharp. The strongest peak of energy loss can lie far higher. Over 8 eV ε₁ often grazes zero, so the plasmon can be many eV wide, and another zero could have counted. Its energy hasn't been tested against measurement."], "structure": {"cell": {"a": 6.307, "b": 13.434, "c": 4.46}, "sites": [["Sc", "4e", 0.25, 0.25, 0], ["Sc", "4g", 0.2367, 0, 0], ["Sc", "4j", 0, 0.1298, 0.5], ["C", "4i", 0, 0.1283, 0], ["Sb", "4j", 0, 0.3634, 0.5]], "relaxed_in": "r²SCAN", "starting_structure": "a calculated one from the Alexandria database"}, "values": {"unscreened_plasma_energy_of_free_electrons_eV": 2.69, "least_unscreened_plasma_energy_over_polarisations_eV": 2.26, "polarisation_of_plasmon_and_onset": "along c", "lowest_plasmon_eV": 15.93, "interband_onset_eV": null, "reflectance_percent": {"450 nm": 39, "550 nm": 36, "633 nm": 40, "650 nm": 40}, "permittivity_at_633_nm": {"ε1": 5.7, "ε2": 12}, "dip_in_reflectance": {"wavelength_nm": 520, "reflectance_percent": 36}, "interband_ε2": {"0.5 eV": 26, "0.75 eV": 24, "1 eV": 18, "1.25 eV": 13, "1.5 eV": 13, "2 eV": 12, "3 eV": 13, "5 eV": 9.9}, "colour_CIELAB": {"L*": 67, "a*": 3, "b*": -2, "C*": 4}, "sunlight_absorbed_by_an_opaque_piece_percent": 57, "daylight_through_a_10_nm_film_percent": 38, "width_of_hyperbolic_range_eV": 0.0, "absorption_of_a_small_sphere_in_water_um2_per_um3": {"400 to 700 nm": 13, "700 to 1350 nm": 7.5}, "mean_interband_ε2_from_800_to_2500_nm": 18}, "ground_state": {"method": "r²SCAN", "program": "dft", "energy_above_hull_meV_per_atom": 17, "magnetic_order": "none"}, "notes_on_the_results": {"notes": ["The free electrons' plasma energy is 2.69 eV (2.6 along a, 2.3 along b and 3.1 along c). The plasmon is given for light polarised along c, where the crystal conducts best. That polarisation's ε₁ first rises through zero at 0.77 eV, but with an ε₂ of 19 that is too damped to count as a plasmon. The lowest zero that is sharp, or has little loss, is the plasmon at 15.93 eV.", "Up to 8 eV, the mean ε₂ of the transitions between bands has a local peak of 14 at 4.1 eV. For light polarised along c, the ε₂ of the transitions between bands is already over 1 at 0.3 eV, the lowest energy that is looked at, so no onset is given. A clear window, in which it stays under 1 just above the plasmon, is looked for only where the plasmon lies under 5 eV.", "At 633 nm, depending on the polarisation, it reflects 38% along a, 37% along b and 44% along c, a contrast of 7 points.", "The absorption of a small sphere of it in water has no strong, clear peak between 0.5 and 5 eV, but rises to 53 μm² per μm³ by 5 eV. The sphere's plasmon needs ε₁ near −3.5 and a small ε₂.", "From 4.11 eV to 4.58 eV, ε₁ is negative for one polarisation and positive for another, and that is the widest of several such stretches. But to count as hyperbolic it has to be larger in size than ε₂ in both, and no such range is 0.05 eV wide. Within that stretch it comes nearest at 4.48 eV, where ε is −1.6 + 14i along a, −0.09 + 11i along b and 0.83 + 12i along c.", "The remaining notes are on the crystal's structure and ground state.", "The crystal lies 17 meV per atom above another structure of this formula, one from OQMD in space group Pm-3m."]}, "run_times": {"this_property": ["r²SCAN single point with independent-particle optics (10 atoms, 320 k-points, 160-point k-mesh for the optics, 141 bands, k·p interpolation between the k-points): 2.4 min on 4 vCPUs (Intel Xeon)."]}}